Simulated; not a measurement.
{"formula": "Mn5SiB2", "space_group": "I4/mcm", "property": "thermal expansion", "method": {"name": "the quasi-harmonic approximation to first order (Grüneisen's relation), by finite displacements in r²SCAN", "program": "The DFT code for the forces and stresses, with our own scripts for the phonons and their sums", "known_error": "In our test of r²SCAN on 24 metals, mostly elements, the mean coefficient near 300 K was typically 10% from the measured one, and nine in ten were within 27%, while along an axis r²SCAN and PBEsol differed by up to 7 × 10⁻⁶/K in seven metals, and by 17 in a layered one."}, "notes": ["The phonons are frozen waves at one special wavevector, in a supercell of 32 atoms, with the crystal pulled and pushed by up to 0.8%.", "The modes and the stiffness are kept as at 0 K, so above 300 K a real crystal's coefficient usually rises further than these do.", "The full quasi-harmonic approximation, which lets the crystal soften as it swells, is no surer than the first order. Here the full approximation takes each frequency as a straight line in the strain. In our test on seven cubic crystals, a fifth to a third of its rise over the first-order value came from that simplification.", "In our test, a finer set of wavevectors typically moved the Grüneisen parameter of a group of modes by under 0.1, but by up to 0.4, and its mean frequency by up to 6%.", "The listed modes are at the volume of 0 K, and their Grüneisen parameters are for pressure from all sides. A single mode's is less sure than a group's, above all at a low frequency.", "In a metal the axes are much less sure than their mean.", "Left out are defects, melting and other changes of phase, and any anharmonicity beyond the modes' shift with strain.", "The spins are held in their order of 0 K at every temperature, so the change of volume as that order is lost, as in Invar, is left out too, as is their heat capacity.", "Heat's excitation of an ion's low-lying d or f levels isn't calculated, so where such levels are unequally filled the axes can be far off.", "In our test of r²SCAN on magnetic metals, the mean coefficient was 1% too high for Fe, 18% too high for Co, 19% too low for Ni (against values from memory), and 2.4 times the measured one for Cr, which is near its Néel point.", "A mean coefficient is over the directions, and at one temperature unless a range is named. The bulk moduli are Reuss's bound. Those at 0 and 300 K are the static lattice's at those temperatures' volumes, so they have only the softening that comes from swelling. The modes are grouped by frequency, and their Grüneisen parameters are weighted by heat capacity. Those, the thermal pressures and any compliances are at the volume of 0 K with zero-point motion, and the mean coefficient is the thermal pressure over three times the modulus there.", "Wavevectors q are in the reciprocal axes of the conventional cell.", "The remaining notes are on the crystal's structure and ground state.", "r²SCAN can give a metal moments that are too large, or that the real one lacks, and can choose the wrong order."], "values": {"mean_linear_expansion_at_300_K_1e-6_per_K": 10.9, "expansion_by_axis_at_300_K_1e-6_per_K": {"a": 9.7, "b": 9.7, "c": 13.1}, "thermal_pressure_by_axis_at_300_K_MPa_per_K": {"a": 5.0, "b": 5.0, "c": 4.6}, "compliances_at_0_K_per_TPa": {"S11 + S12": 2.91, "S13": -1.07, "S33": 5.21}, "mean_linear_expansion_by_temperature_1e-6_per_K": {"100 K": 4.3, "200 K": 8.8, "300 K": 10.9, "400 K": 11.8, "500 K": 12.3, "700 K": 12.9, "1000 K": 13.3, "1300 K": 13.5}, "mean_linear_expansion_from_300_to_1000_K_1e-6_per_K": 12.6, "fully_quasi_harmonic_expansion_at_300_K_1e-6_per_K": 11.6, "electrons_part_of_expansion_1e-6_per_K": 0.1, "mean_gruneisen_parameter_at_300_K": 1.47, "mean_frequency_by_third_of_the_modes_cm-1": {"lowest": 184, "middle": 291, "highest": 518}, "gruneisen_parameter_by_third_of_the_modes": {"lowest": 1.6, "middle": 1.4, "highest": 1.3}, "part_of_mean_expansion_by_third_of_the_modes_1e-6_per_K": {"lowest": 4.7, "middle": 3.7, "highest": 2.4}, "thermal_pressure_at_300_K_MPa_per_K": 4.8, "zero_point_swelling_percent_of_volume": 0.87, "volume_at_300_K_Å3_per_atom": 10.28, "density_at_300_K_g_per_cm3": 6.55, "static_bulk_modulus_GPa": 158, "bulk_modulus_at_0_K_GPa": 149, "bulk_modulus_at_300_K_GPa": 142, "heat_capacity_at_constant_pressure_at_300_K_J_per_K_mol_atoms": 20.6, "specific_heat_at_300_K_J_per_g_K": 0.508, "electrons_part_of_heat_capacity_J_per_K_mol_atoms": 0.4, "calculated_wavevectors": [{"at": "q = (1/2, 1/2, 0)", "modes_as_cm-1_and_gruneisen_parameter": [[141, 2.3], [141, 1.1], [163, 1.4], [165, 0.9], [165, 2.0], [170, 1.79], [170, 2.35], [180, 2.07], [182, 1.44], [186, 1.19], [186, 2.15], [196, 1.49], [217, 1.4], [219, 1.69], [227, 1.7], [230, 1.46], [237, 1.56], [240, 1.2], [254, 1.32], [259, 1.66], [261, 1.56], [269, 1.54], [272, 1.54], [274, 1.83], [275, 1.1], [294, 1.42], [297, 1.05], [312, 1.24], [314, 1.34], [319, 1.27], [384, 1.59], [394, 1.59], [411, 1.59], [418, 1.65], [432, 1.53], [433, 1.57], [483, 0.97], [488, 0.98], [539, 1.35], [540, 1.13], [543, 1.13], [544, 1.29], [547, 1.49], [550, 1.46], [565, 1.29], [567, 1.2], [612, 0.83], [622, 0.92]]}]}, "structure": {"cell": {"a": 5.585, "c": 10.398}, "sites": [["Mn", "4c", 0, 0, 0], ["Mn", "16l", 0.1698, 0.6698, 0.1363], ["Si", "4a", 0, 0, 0.25], ["B", "8h", 0.3816, 0.8816, 0]], "relaxed_in": "r²SCAN", "starting_structure": "a calculated one from the Materials Project"}, "ground_state": {"method": "r²SCAN", "program": "dft", "energy_above_hull_meV_per_atom": 28, "magnetic_order": "ferromagnetic"}, "notes_on_the_results": {"notes": ["The wavevectors were chosen by the learned potential PET-OMat, which gives 8.3 × 10⁻⁶/K for the mean coefficient at 300 K, on a structure that the potential relaxed and DFT didn't. To judge by it, this set may miss the mean coefficient by 0.1 × 10⁻⁶/K, and an axis by 0.8.", "No mode at these wavevectors has a negative Grüneisen parameter.", "In DFT the crystal has no imaginary mode at the wavevectors that were calculated for these numbers, near the volume that zero-point motion gives it. The electrons are smeared by 0.25 eV, which can hide an instability that comes from states near the Fermi level. The crystal is stable throughout the zone in the learned potential PET-OMat, on a structure that the potential relaxed and DFT didn't.", "A separate calculation of its harmonic spectrum, by frozen waves, found no imaginary mode at its own wavevectors."]}, "run_times": {"this_property": ["The learned potential PET-OMat, relaxation, and quasi-harmonic phonons in supercells (16-atom unit cell): 2.0 min on 4 vCPUs (AMD EPYC).", "r²SCAN single point, 11 runs (16 atoms, 245 k-points, spin-polarised): 24 to 66 s each on 4 vCPUs, summing to 6.5 min.", "r²SCAN single point, 5 runs (16 atoms, 245 k-points, spin-polarised): 31 to 43 s each on 4 vCPUs, summing to 3.2 min.", "r²SCAN single point, 36 runs (32 atoms, 90 k-points, spin-polarised): 70 s to 4.4 min each on 16 vCPUs, summing to 66 min.", "Together these used 18 vCPU-hours."]}}